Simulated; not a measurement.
{"formula": "Mn4CrS8", "space_group": "R-3m", "property": "plasma frequency and Fermi velocity", "method": {"name": "r²SCAN", "program": "The DFT code and BoltzTraP2 26.3.1", "known_error": "In our tests on 28 metals, its plasma frequencies missed the measured ones by 13% in the median and were mostly too high, most of all in the magnets Fe and FeSn, at 1.7 and 2.6 times the measured."}, "notes": ["BoltzTraP2 interpolated the bands from 111 irreducible k-points. The sums over the Fermi surface are at 300 K, without spin–orbit coupling. The plasma frequency is Drude's, unscreened. All electrons are taken to have one mean free path λ, which isn't calculated. Correlations that make electrons heavier are left out.", "These are the figures of the magnetic order that is given, and can change much with that order.", "The remaining notes are on the crystal's structure and ground state.", "Without a U, r²SCAN can turn an insulating sulfide or selenide with moments into a metal, as r²SCAN did GaV₄S₈ in our tests, though most such metals had no gap in HSE06 either.", "r²SCAN can give a metal moments that are too large, or that the real one lacks, and can choose the wrong order."], "caution": "The crystal's structure or ground state is in some doubt; see the notes after the results.", "values": {"plasma_frequency_eV": 2.14, "rms_fermi_velocity_1e5_m_per_s": 3.23, "resistivity_times_mean_free_path_1e-16_ohm_m2": 35.7, "lowest_plasma_frequency_eV": 2.04, "highest_plasma_frequency_eV": 2.19, "resistivity_times_mean_free_path_along_best_axis_1e-16_ohm_m2": 34.5, "resistivity_times_mean_free_path_along_worst_axis_1e-16_ohm_m2": 38.2, "spin_polarisation_of_current_percent": 94}, "structure": {"cell": {"a": 6.934, "c": 17.213}, "sites": [["Mn", "3a", 0, 0, 0], ["Mn", "9e", 0.5, 0, 0], ["Cr", "3b", 0, 0, 0.5], ["S", "6c", 0, 0, 0.2587], ["S", "18h", 0.1595, 0.8405, 0.5865]], "relaxed_in": "r²SCAN", "starting_structure": "a calculated one from the Alexandria database"}, "ground_state": {"method": "r²SCAN", "program": "dft", "energy_above_hull_meV_per_atom": 48, "magnetic_order": "ferromagnetic"}, "notes_on_the_results": {"notes": ["The plasma frequency is 2.19 eV in the ab plane and 2.04 along c, with a root mean square of 2.14.", "The resistivity times λ is 34.5 × 10⁻¹⁶ Ω m² in the ab plane and 38.2 along c, with a harmonic mean of 35.7.", "The mean plasma frequency is 2.11 eV for the majority spin and 0.36 eV for the minority spin, which add in squares. In these sums the two spins have 0.29 and 0.02 states per eV and atom, with root-mean-square velocities of 3.29 and 2.24 × 10⁵ m/s. With one relaxation time, the current's spin polarisation is 94%, in favour of the majority spin.", "The remaining notes are on the crystal's structure and ground state.", "The Mn ions lie on a symmetry axis and, by a rough count from the net moment, may have their d level partly filled, and no run started from a Jahn–Teller distortion that alternates from ion to ion. So r²SCAN could have missed a gap that needs such a distortion, or an order of the orbitals or charges."]}, "run_times": {"this_property": ["r²SCAN single point with band energies, 3 runs (13 atoms, 7×7×7 k-mesh, spin-polarised): from 18 s (bands at 44 k-points) to 40 s (bands at 320 k-points) on 16 vCPUs (AMD EPYC), summing to 84 s.", "BoltzTraP2, band interpolation and Boltzmann transport, 2 runs (13 atoms, 9 bands): 3 s (44 irreducible k-points) and 3 s (111 irreducible k-points) on 4 vCPUs (Intel Xeon).", "Together these used 23 vCPU-minutes."]}}